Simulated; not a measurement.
{"formula": "Cu2CdO4", "space_group": "I4_1/a", "property": "quasiparticle band gap", "method": {"name": "G₀W₀ from r²SCAN with the DFT code's correction for the incomplete basis, without phonons or spin–orbit coupling, but for the values that name the coupling", "program": "The DFT code, with the basis correction from", "known_error": "In our tests on 40 compounds of Cu, G₀W₀ from r²SCAN with the basis correction and the self-energy's diagonal alone missed 26 measured band gaps by 0.3 eV on average (by 14% in the median) and by 0.8 at worst, and was too wide in 6 and too narrow in 20. It lay from 0.19 eV below to 0.78 eV above the 14 measured optical gaps, which excitons can lower, and differed from them by 7% in the median. Spin–orbit coupling was included in those tests."}, "notes": ["For the gap with spin–orbit coupling, each band edge is moved as the coupling moves it in r²SCAN."], "values": {"band_gap_eV": 1.19, "gap_type": "direct", "valence_top_at": "Γ", "conduction_bottom_at": "Γ", "least_direct_gap_eV": 1.19, "numerical_error_eV": 0.25, "quasiparticle_weight_at_valence_top": 0.67, "quasiparticle_weight_at_conduction_bottom": 0.67, "gap_between_the_same_states_in_r²SCAN_eV": 0.61, "gap_between_the_same_states_with_bare_exchange_eV": 8.6, "band_gap_with_spin_orbit_eV": 1.19, "least_direct_gap_with_spin_orbit_eV": 1.19}, "structure": {"origin_choice": 2, "cell": {"a": 5.648, "c": 9.355}, "sites": [["Cu", "8c", 0, 0, 0], ["Cd", "4b", 0, 0.25, 0.625], ["O", "16f", 0.1422, 0.0284, 0.8251]], "relaxed_in": "r²SCAN", "starting_structure": "a calculated one from the Materials Project"}, "ground_state": {"method": "r²SCAN", "program": "dft", "energy_above_hull_meV_per_atom": 0, "band_gap_eV": 0.6, "magnetic_order": "none"}, "notes_on_the_results": {"notes": ["On 75 k-points, with the screening and the empty bands cut off at 100 eV, G₀W₀'s gap is an unconverged 1.32 eV between the final edge states. Extrapolating the mesh, from 32 and 75 points, changes that by 0.00 eV. The DFT code's own correction for the incomplete basis, taken from two further runs on that finer mesh, one without it and one with it and with the program's own choice of bands and screening cutoff, changes it by −0.13 eV. The numerical error is about ±0.25 eV, mostly from the basis. The basis's share of that error isn't measured for this crystal, but is taken as 40% of the correction, and at least 0.25 eV.", "The compact d levels of Cd and Cu converge very slowly with the basis in GW, so where they form a band edge, the gap rests on the DFT code's correction for that basis, and may be off by a few tenths of an eV. Its accuracy isn't established for Cd, where the error may be larger.", "Spin–orbit coupling changes r²SCAN's gap by under 0.02 eV.", "As is usual, this G₀W₀ takes only the self-energy's diagonal, and linearises the quasiparticle equation. The weights Z are from the runs without the basis correction.", "The DFT code gives the quasiparticle levels and their correction for the basis, and our own scripts extrapolate them in k-points and interpolate them onto a denser mesh of k-points."]}, "run_times": {"this_property": ["G₀W₀@r²SCAN quasiparticle energies with their ground state (14 atoms, 32 k-points, 421 bands, 100 eV screening cutoff): 21 s on 4 vCPUs (AMD EPYC).", "G₀W₀@r²SCAN quasiparticle energies with their ground state (14 atoms, 75 k-points, 421 bands, 100 eV screening cutoff): 14 s on 16 vCPUs (AMD EPYC).", "r²SCAN single point with band energies, 2 runs (14 atoms, 144 k-points): 11 s (bands at 1 k-point) and 12 s (bands at 12 k-points) on 4 vCPUs (AMD EPYC).", "G₀W₀@r²SCAN quasiparticle energies without the basis correction, with their ground state (14 atoms, 75 k-points, 421 bands, 100 eV screening cutoff): 74 s on 4 vCPUs (Intel Xeon).", "G₀W₀@r²SCAN quasiparticle energies with the basis correction, with their ground state (14 atoms, 75 k-points, 312 bands, 100 eV screening cutoff): 99 s on 4 vCPUs (Intel Xeon).", "r²SCAN+SOC single point with band energies (14 atoms, 5×5×5 k-mesh, with a search for the band edges over many further k-points): 10 s on 16 vCPUs (AMD EPYC).", "Together these used 21 vCPU-minutes."]}}